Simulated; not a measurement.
{"formula": "Zr6CoAl2", "space_group": "P-62m", "property": "shifts of the vibrations at Γ with pressure", "method": {"name": "harmonic modes at Γ, from force constants by displacements in r²SCAN, in cells with 2% less and more volume, with the shape and atoms relaxed, in the same magnetic order", "program": "The DFT code, with our own scripts for the modes and their slopes", "known_error": "In our only test on a metal, Sb, the slope was nearly twice the measured one, while in 14 insulators without moments, half of 62 measured slopes, all under 10 cm⁻¹ per GPa, were met within 0.4."}, "notes": ["A Grüneisen parameter is −d ln ν/d ln V, and a slope is that times the frequency over the bulk modulus, both at zero pressure and 0 K.", "In our tests, two codes' Grüneisen parameters differed by up to 0.15 for lines above 170 cm⁻¹, and mostly by up to 0.4 for those from 90 to 150, and none under 90 was compared. For a line near 90 cm⁻¹ that pressure softens fast, they were −5.9 and −4.4.", "In our tests on 20 non-magnetic metals in r²SCAN, 1.5 times the k-points along each axis changed the highest line's Grüneisen parameter by 3% or less in 18, and by 10 and 14% in the other two.", "The k-points can move a metal's low modes far: in our tests a denser mesh raised one by half in one metal, and made a large imaginary one real in another.", "The remaining notes are on the crystal's structure and ground state.", "r²SCAN puts the magnetic metals Cr, Fe and Co too low in energy beside many of their compounds, so one that has been made can seem unstable, most of all where that element is among its competing phases."], "caution": "Some of these results are doubtful; see the notes after them.", "values": {"highest_mode_slope_cm-1_per_GPa": 4.8, "highest_mode_gruneisen_parameter": 1.68, "least_gruneisen_parameter_of_modes_from_50_cm-1": -0.4, "modes": [{"frequency_cm-1": 112, "symmetry": "E″", "allowed_in": "Raman", "gruneisen_parameter": 0.6, "slope_cm-1_per_GPa": 0.6, "kinetic_energy_and_motion": "Zr 100%"}, {"frequency_cm-1": 116, "symmetry": "A2″", "allowed_in": "infrared", "gruneisen_parameter": -0.4, "slope_cm-1_per_GPa": -0.4, "kinetic_energy_and_motion": "Zr 77%"}, {"frequency_cm-1": 119, "symmetry": "E′", "allowed_in": "Raman and infrared", "gruneisen_parameter": 1.1, "slope_cm-1_per_GPa": 1.2, "kinetic_energy_and_motion": "Zr 89%"}, {"frequency_cm-1": 127, "symmetry": "E′", "allowed_in": "Raman and infrared", "gruneisen_parameter": 1.0, "slope_cm-1_per_GPa": 1.1, "kinetic_energy_and_motion": "Zr 68%, Co 28%"}, {"frequency_cm-1": 128, "symmetry": "A2′", "allowed_in": "neither Raman nor infrared", "gruneisen_parameter": 1.4, "slope_cm-1_per_GPa": 1.6, "kinetic_energy_and_motion": "Zr 100%"}, {"frequency_cm-1": 131, "symmetry": "A1′", "allowed_in": "Raman", "gruneisen_parameter": 1.1, "slope_cm-1_per_GPa": 1.4, "kinetic_energy_and_motion": "Zr 100%"}, {"frequency_cm-1": 148, "symmetry": "E″", "allowed_in": "Raman", "gruneisen_parameter": 0.8, "slope_cm-1_per_GPa": 1.2, "kinetic_energy_and_motion": "Zr 100%"}, {"frequency_cm-1": 171, "symmetry": "A2′", "allowed_in": "neither Raman nor infrared", "gruneisen_parameter": 1.86, "slope_cm-1_per_GPa": 2.9, "kinetic_energy_and_motion": "Zr 100%"}, {"frequency_cm-1": 176, "symmetry": "E′", "allowed_in": "Raman and infrared", "gruneisen_parameter": 1.55, "slope_cm-1_per_GPa": 2.5, "kinetic_energy_and_motion": "Zr 78%, Co 21%"}, {"frequency_cm-1": 185, "symmetry": "E′", "allowed_in": "Raman and infrared", "gruneisen_parameter": 1.46, "slope_cm-1_per_GPa": 2.5, "kinetic_energy_and_motion": "Zr 59%, Co 41%"}, {"frequency_cm-1": 193, "symmetry": "A1′", "allowed_in": "Raman", "gruneisen_parameter": 1.51, "slope_cm-1_per_GPa": 2.7, "kinetic_energy_and_motion": "Zr 100%"}, {"frequency_cm-1": 204, "symmetry": "A2″", "allowed_in": "infrared", "gruneisen_parameter": 1.0, "slope_cm-1_per_GPa": 1.9, "kinetic_energy_and_motion": "Co 80%, Zr 19%"}, {"frequency_cm-1": 218, "symmetry": "A1″", "allowed_in": "neither Raman nor infrared", "gruneisen_parameter": 1.1, "slope_cm-1_per_GPa": 2.2, "kinetic_energy_and_motion": "Al 100%"}, {"frequency_cm-1": 245, "symmetry": "A2″", "allowed_in": "infrared", "gruneisen_parameter": 1.26, "slope_cm-1_per_GPa": 2.8, "kinetic_energy_and_motion": "Al 77%, Zr 21%"}, {"frequency_cm-1": 288, "symmetry": "E′", "allowed_in": "Raman and infrared", "gruneisen_parameter": 1.59, "slope_cm-1_per_GPa": 4.2, "kinetic_energy_and_motion": "Al 95%"}, {"frequency_cm-1": 309, "symmetry": "E′", "allowed_in": "Raman and infrared", "gruneisen_parameter": 1.68, "slope_cm-1_per_GPa": 4.8, "kinetic_energy_and_motion": "Al 81%, Zr 18%"}], "bulk_modulus_GPa": 109, "percent_change_of_axes_for_1_percent_of_volume": {"a": 0.32, "c": 0.36}}, "structure": {"cell": {"a": 7.927, "c": 3.337}, "sites": [["Zr", "3f", 0.4018, 0, 0], ["Zr", "3g", 0.7519, 0, 0.5], ["Co", "1a", 0, 0, 0], ["Al", "2d", "1/3", "2/3", 0.5]], "relaxed_in": "r²SCAN", "starting_structure": "a calculated one from the Materials Project"}, "ground_state": {"method": "r²SCAN", "program": "dft", "energy_above_hull_meV_per_atom": 9, "magnetic_order": "ferromagnetic", "kind_of_order_is_decided_in_this_method": false}, "notes_on_the_results": {"notes": ["If it's really a metal, free electrons largely hide the infrared lines.", "Its harmonic spectrum, by frozen waves, has a mode of 41i cm⁻¹ at A, so the crystal may distort at 0 K, and all of this is for the undistorted structure. r²SCAN can invent an imaginary mode in a magnetic metal: in our test it gave a stable ferromagnet (hcp Co) a large one, in two programs.", "The remaining notes are on the crystal's structure and ground state.", "The magnetic order is undecided, since the lowest states are too close to rank with confidence. DFT often gives a metal weak moments that the real one lacks, so this one's may not be real."]}, "run_times": {"this_property": ["r²SCAN relaxation in a fixed cell, 5 runs (9 atoms, 735 k-points, spin-polarised): from 24 s (1 step) to 1.7 min (3 steps) on 16 vCPUs, summing to 4.6 min.", "r²SCAN finite-difference Γ-point phonons with their ground state, 3 runs (9 atoms, 735 k-points, spin-polarised): 7.2 to 8.8 min each on 16 vCPUs (AMD EPYC), summing to 24 min.", "Together these used 7.6 vCPU-hours."]}}